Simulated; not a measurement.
{"material": "amorphous SiO₂/largely crystalline HfO₂ with an oxide layer of 75% Sc and 25% Ti", "family": "dipole layers between amorphous silica and largely crystalline hafnia", "design": {"dopant": "Ti", "codopant": "Sc", "share": 75}, "added_cations_1e14_per_cm2": {"Sc": 5.44, "Ti": 1.81}, "method": "Learned potentials made this structure. NEP89 quenched the two films, and PET-MAD relaxed them, and then, with every mass set to 25 u, melted the middle of the stack at 5000 K, held it at 3200 K for 4.5 ps, cooled it to 1400 K in 9 ps and then to 100 K, and relaxed it. r²SCAN at 500 eV (PAW, Γ point, dipole correction) then relaxed it for up to 12 steps, towards 0.12 eV/Å. Atoms tagged 0 stayed where the potentials put them, and those tagged 2 moved as one body. The undoped stacks' and crystalline oxides' values were calculated beforehand in the DFT code, with the same PAW files. A threshold shift is the vacuum step of a blank, which is the same stack with a layer of HfO₂, less this stack's.", "check_against_measurements": "This method missed its check: for six elements, differences between mean shifts were 0.32 V off, where 0.25 was allowed and predicting no change gives 0.44. That supports a large change's direction, and not its size. The other quantities are unchecked. Measured with Sc alone, in other stacks: −0.05 V for a whole film of its oxide, with fixed charge taken out (Adachi et al., ECS Transactions 11(4), 157, 2007). Measured with Ti alone, in other stacks: about +0.25 V for 1 nm of its oxide (Maeng et al., Applied Physics Letters 96, 082905, 2010).", "limits": "There is no silicon channel, gate metal or fixed charge, and the layer was put at the interface by hand. The potentials have no explicit long-range electrostatics. PET-MAD's energies favour large dipoles more than r²SCAN's do, so it probably exaggerates differences between layers. The slab's free faces can set its gap. The melt's height is fixed by an assumed volume for each oxide, which the added thickness mostly repeats.", "note": "This is one small glass. Its step scatters from glass to glass by 0.6 to 1.2 V, depending on the layer, so only the mean of many is a prediction. A state's shares are as the DFT code divides it among the atoms, and another division would give other shares.", "zero_of_the_shifts": "The blank only adds HfO₂ to HfO₂, which should shift nothing, yet its vacuum step lies 0.26 ± 0.05 V from that of the stack with no layer, for an unknown cause. So the zero of these shifts is unsure by about that much, and those from the blank were mostly more negative than the measured ones. This layer's mean shift is negative from the blank and positive from the stack with no layer, so the calculation doesn't show which way it moves a threshold.", "threshold_shift_of_all_cells_V": {"mean": -0.134, "standard_error": 0.06, "cells": 128, "mean_from_the_stack_with_no_layer": 0.131}, "r2SCAN": {"vacuum_step_hafnia_less_silica_eV": -0.384, "slab_gap_eV": 2.765, "highest_filled_state_shares": {"O": 0.97, "Si": 0.0, "Hf": 0.03, "Sc": 0.0, "Ti": 0.0}, "lowest_empty_state_shares": {"O": 0.19, "Si": 0.01, "Hf": 0.02, "Sc": 0.03, "Ti": 0.76}, "threshold_shift_V": -1.136, "largest_force_left_eV_per_angstrom": 0.076, "dopants": {"Sc": {"effective_coordination_number": 4.51, "oxygen_bond_angstrom": 2.053, "share_of_its_oxygens_on_Si": 0.37, "share_of_its_oxygens_on_Hf": 0.59}, "Ti": {"effective_coordination_number": 4.21, "oxygen_bond_angstrom": 1.855, "share_of_its_oxygens_on_Si": 0.25, "share_of_its_oxygens_on_Hf": 0.5}}, "Si_O_Si_bridges": 44, "oxygens_on_one_Si": 8, "O_O_bonds": 0}, "structure_from_the_learned_potentials": {"cell_angstrom": [10.5, 10.5, 29.0], "elements": "O Si O Si O O O Si O O Si Si O O Si Si O Si O Si O O O O O O Si O O Si Si O Si O O O O O O O O O Si O Si Si Si Si O O O O O O O O Si Si O O O O Si Si O O Si O O O O Si O O Hf O Hf O O O O O O O Hf Hf O Hf O O O O O O O O O O O Hf O Hf O O O Hf Hf O Hf O Hf O O O O Hf O O O O O Hf Hf Hf O Hf O Hf O O O O O Hf Hf O Hf Hf Hf O Hf O Hf O O O O Sc O O Sc O Sc O Sc Ti O O O O Sc O O Sc Ti", "tags": "100110101110011100010110001110011100100000011001011110001000101100111110121121111111111222122111222222212111222122212121222111112221211222211122111111111111111111111", "positions_angstrom": [[5.885, 1.339, 12.42], [8.084, 5.656, 6.68], [2.458, 1.23, 7.876], [1.693, 0.507, 11.984], [4.16, 6.327, 10.055], [4.621, 7.228, 5.585], [2.582, 3.057, 9.93], [8.967, 0.831, 7.264], [2.498, 6.82, 13.141], [6.138, 7.987, 10.35], [2.804, 3.33, 11.504], [7.81, 8.662, 6.881], [7.625, 8.585, 8.514], [8.298, 6.441, 10.829], [1.417, 6.132, 12.061], [6.67, 9.273, 9.621], [8.011, 5.58, 8.308], [2.859, 3.557, 5.847], [8.404, 7.239, 6.353], [7.521, 5.832, 12.144], [5.014, 1.647, 7.322], [7.85, 6.488, 13.597], [0.392, 0.52, 12.955], [6.356, 9.006, 6.249], [0.539, 3.223, 8.044], [4.599, 8.04, 8.048], [6.817, 1.345, 11.128], [9.49, 4.263, 10.18], [5.904, 5.951, 11.942], [5.016, 5.669, 5.999], [3.93, 6.607, 8.474], [7.227, 10.294, 10.745], [1.22, 7.383, 9.276], [1.869, 4.598, 11.873], [9.648, 1.973, 6.315], [4.716, 5.544, 7.577], [1.213, 0.664, 10.452], [10.43, 6.488, 9.032], [6.643, 5.344, 5.915], [5.637, 10.237, 8.838], [2.336, 6.854, 8.232], [2.965, 3.714, 7.458], [6.07, 1.26, 8.469], [8.292, 2.035, 11.087], [5.115, 7.083, 11.121], [10.417, 3.417, 6.526], [4.815, 8.59, 6.519], [9.581, 10.051, 12.664], [9.85, 0.458, 8.558], [9.73, 9.682, 11.071], [8.473, 0.584, 13.396], [2.602, 1.829, 12.257], [1.661, 7.096, 10.799], [3.967, 4.629, 5.252], [7.546, 1.38, 7.822], [0.984, 8.976, 9.124], [3.171, 8.379, 13.086], [3.644, 0.997, 6.734], [3.87, 9.921, 6.304], [9.304, 4.615, 6.295], [4.11, 3.702, 12.383], [1.226, 3.705, 5.543], [9.062, 5.72, 9.567], [9.006, 3.429, 11.5], [8.76, 9.914, 6.476], [3.258, 1.998, 5.487], [0.11, 10.188, 9.753], [2.416, 9.607, 12.323], [6.01, 2.054, 9.87], [7.808, 4.258, 12.228], [9.488, 8.842, 13.693], [2.073, 2.758, 8.41], [5.902, 2.72, 17.711], [3.256, 9.112, 21.926], [7.851, 8.364, 17.864], [8.804, 8.155, 20.093], [1.503, 7.998, 22.212], [1.544, 2.866, 20.098], [1.296, 8.463, 20.015], [6.162, 7.594, 16.982], [0.286, 4.968, 18.878], [2.936, 5.867, 15.832], [5.029, 2.799, 20.128], [6.196, 5.269, 19.033], [2.518, 9.504, 18.807], [3.301, 2.82, 19.213], [8.518, 7.232, 15.934], [10.254, 0.085, 23.315], [8.503, 4.183, 23.741], [5.002, 4.182, 23.748], [0.118, 0.92, 15.601], [8.505, 1.377, 23.69], [1.506, 9.437, 23.738], [8.546, 3.594, 17.943], [6.406, 8.846, 14.276], [1.255, 2.995, 17.381], [10.253, 9.112, 21.925], [8.502, 9.434, 23.741], [5.003, 6.625, 23.691], [3.255, 5.332, 23.317], [10.251, 1.335, 21.73], [3.256, 0.082, 23.317], [1.501, 6.626, 23.684], [4.932, 3.622, 14.815], [1.5, 1.378, 23.687], [10.4, 6.976, 19.313], [10.24, 2.927, 19.084], [6.057, 1.194, 15.084], [6.754, 0.083, 23.317], [3.256, 3.863, 21.926], [8.502, 2.747, 22.215], [8.537, 2.619, 20.146], [6.75, 3.864, 21.927], [3.255, 1.336, 21.735], [5.004, 9.433, 23.744], [9.385, 10.161, 19.756], [6.748, 6.586, 21.735], [9.888, 8.876, 18.037], [6.751, 9.114, 21.925], [1.347, 6.957, 17.776], [10.253, 6.585, 21.73], [8.502, 7.998, 22.214], [6.752, 5.332, 23.319], [1.582, 5.04, 17.19], [3.671, 8.257, 17.945], [6.802, 3.443, 19.324], [3.421, 4.511, 18.138], [2.556, 7.868, 16.173], [1.506, 4.184, 23.74], [3.255, 6.586, 21.733], [5.007, 1.376, 23.693], [7.68, 10.115, 18.896], [8.505, 6.624, 23.684], [1.858, 1.267, 16.531], [8.716, 5.173, 16.747], [10.255, 3.861, 21.925], [5.004, 7.996, 22.216], [1.505, 2.747, 22.213], [10.255, 5.332, 23.314], [8.696, 6.462, 18.302], [6.507, 3.034, 15.893], [6.716, 5.114, 16.266], [5.003, 2.745, 22.217], [6.752, 1.338, 21.733], [10.464, 6.143, 12.652], [10.494, 5.214, 15.827], [1.706, 9.72, 16.994], [3.958, 5.15, 14.001], [4.423, 8.099, 12.143], [3.056, 0.98, 18.373], [5.185, 5.811, 17.549], [8.398, 3.195, 15.262], [4.471, 1.982, 13.677], [8.097, 9.842, 16.195], [9.85, 6.912, 14.321], [6.683, 7.213, 15.09], [10.49, 0.949, 18.722], [10.138, 3.108, 12.585], [3.019, 1.594, 15.074], [0.776, 7.984, 15.302], [9.696, 2.158, 14.214], [5.18, 6.466, 14.562], [3.423, 8.77, 14.61], [10.173, 9.476, 16.057], [7.217, 10.35, 14.686]]}, "structure_after_r2SCAN": {"cell_angstrom": [10.5, 10.5, 29.0], "elements": "O Si O Si O O O Si O O Si Si O O Si Si O Si O Si O O O O O O Si O O Si Si O Si O O O O O O O O O Si O Si Si Si Si O O O O O O O O Si Si O O O O Si Si O O Si O O O O Si O O Hf O Hf O O O O O O O Hf Hf O Hf O O O O O O O O O O O Hf O Hf O O O Hf Hf O Hf O Hf O O O O Hf O O O O O Hf Hf Hf O Hf O Hf O O O O O Hf Hf O Hf Hf Hf O Hf O Hf O O O O Sc O O Sc O Sc O Sc Ti O O O O Sc O O Sc Ti", "tags": "100110101110011100010110001110011100100000011001011110001000101100111110121121111111111222122111222222212111222122212121222111112221211222211122111111111111111111111", "positions_angstrom": [[5.94, 1.399, 12.403], [8.084, 5.656, 6.68], [2.458, 1.23, 7.876], [1.777, 0.546, 11.93], [4.216, 6.318, 10.047], [4.621, 7.228, 5.585], [2.616, 3.066, 9.906], [8.967, 0.831, 7.264], [2.564, 6.853, 13.099], [6.19, 7.993, 10.351], [2.84, 3.38, 11.477], [7.81, 8.662, 6.881], [7.625, 8.585, 8.514], [8.324, 6.47, 10.818], [1.476, 6.166, 12.026], [6.687, 9.291, 9.623], [8.011, 5.58, 8.308], [2.859, 3.557, 5.847], [8.404, 7.239, 6.353], [7.603, 5.886, 12.17], [5.014, 1.647, 7.322], [7.976, 6.588, 13.58], [0.499, 0.564, 12.925], [6.356, 9.006, 6.249], [0.539, 3.223, 8.044], [4.599, 8.04, 8.048], [6.848, 1.383, 11.104], [9.489, 4.278, 10.144], [5.968, 5.977, 11.985], [5.016, 5.669, 5.999], [3.93, 6.607, 8.474], [7.257, 10.331, 10.719], [1.22, 7.389, 9.27], [1.877, 4.637, 11.767], [9.648, 1.973, 6.315], [4.716, 5.544, 7.577], [1.255, 0.689, 10.408], [10.43, 6.488, 9.032], [6.643, 5.344, 5.915], [5.637, 10.237, 8.838], [2.336, 6.854, 8.232], [2.965, 3.714, 7.458], [6.07, 1.26, 8.469], [8.307, 2.088, 11.062], [5.174, 7.077, 11.11], [10.417, 3.417, 6.526], [4.815, 8.59, 6.519], [9.675, 10.109, 12.672], [9.85, 0.458, 8.558], [9.771, 9.727, 11.081], [8.58, 0.651, 13.386], [2.678, 1.867, 12.205], [1.714, 7.142, 10.775], [3.967, 4.629, 5.252], [7.546, 1.38, 7.822], [0.984, 8.976, 9.124], [3.231, 8.421, 13.04], [3.644, 0.997, 6.734], [3.87, 9.921, 6.304], [9.304, 4.615, 6.295], [4.125, 3.792, 12.368], [1.226, 3.705, 5.543], [9.064, 5.734, 9.56], [9.051, 3.459, 11.48], [8.76, 9.914, 6.476], [3.258, 1.998, 5.487], [0.136, 10.206, 9.747], [2.483, 9.633, 12.247], [6.016, 2.073, 9.854], [7.906, 4.313, 12.264], [9.65, 8.919, 13.72], [2.073, 2.758, 8.41], [6.136, 2.807, 17.623], [3.483, 9.181, 21.814], [8.091, 8.489, 17.916], [9.028, 8.202, 19.996], [1.731, 8.066, 22.1], [1.782, 2.968, 19.998], [1.439, 8.688, 19.886], [6.403, 7.683, 17.015], [0.515, 5.035, 18.809], [3.102, 5.969, 15.743], [5.266, 2.867, 20.03], [6.454, 5.315, 18.96], [2.786, 9.687, 18.767], [3.548, 2.95, 19.135], [8.721, 7.323, 15.901], [10.481, 0.153, 23.202], [8.73, 4.251, 23.629], [5.229, 4.25, 23.636], [0.263, 0.98, 15.57], [8.733, 1.445, 23.578], [1.733, 9.505, 23.626], [8.787, 3.666, 17.85], [6.56, 8.955, 14.265], [1.386, 3.106, 17.266], [10.48, 9.181, 21.813], [8.73, 9.503, 23.628], [5.23, 6.694, 23.579], [3.482, 5.401, 23.205], [10.478, 1.404, 21.618], [3.483, 0.15, 23.205], [1.728, 6.695, 23.571], [5.093, 3.748, 14.745], [1.727, 1.446, 23.575], [10.63, 7.024, 19.222], [10.482, 3.001, 18.985], [6.158, 1.295, 15.067], [6.981, 0.151, 23.205], [3.483, 3.931, 21.814], [8.729, 2.815, 22.103], [8.796, 2.716, 20.05], [6.977, 3.932, 21.815], [3.483, 1.404, 21.623], [5.231, 9.502, 23.632], [9.84, 10.178, 19.72], [6.976, 6.655, 21.623], [10.118, 8.907, 17.934], [6.978, 9.182, 21.813], [1.576, 7.021, 17.716], [10.48, 6.653, 21.618], [8.73, 8.066, 22.102], [6.979, 5.4, 23.207], [1.783, 5.123, 17.087], [3.88, 8.387, 17.923], [7.047, 3.485, 19.244], [3.64, 4.608, 18.027], [2.742, 7.97, 16.165], [1.734, 4.253, 23.628], [3.482, 6.654, 21.621], [5.234, 1.445, 23.581], [8.085, 10.255, 18.941], [8.732, 6.692, 23.572], [1.993, 1.354, 16.506], [8.908, 5.267, 16.7], [10.482, 3.929, 21.813], [5.231, 8.064, 22.104], [1.732, 2.815, 22.101], [10.482, 5.401, 23.202], [8.933, 6.529, 18.248], [6.676, 3.141, 15.8], [6.931, 5.209, 16.194], [5.23, 2.814, 22.105], [6.979, 1.406, 21.621], [10.519, 6.201, 12.599], [10.672, 5.306, 15.738], [1.917, 9.808, 16.966], [4.154, 5.305, 13.965], [4.483, 8.103, 12.116], [3.299, 1.14, 18.257], [5.423, 5.891, 17.506], [8.564, 3.24, 15.176], [4.56, 2.098, 13.661], [8.248, 9.936, 16.191], [10.027, 6.98, 14.31], [6.88, 7.346, 15.108], [10.865, 1.003, 18.645], [10.236, 3.112, 12.49], [3.103, 1.724, 15.021], [0.967, 8.055, 15.271], [9.869, 2.204, 14.174], [5.356, 6.594, 14.641], [3.538, 8.841, 14.542], [10.337, 9.539, 15.988], [7.338, 10.461, 14.712]]}, "run_times": ["melt and quench of 2 cells with the learned potential PET-MAD, 64 runs (165 atoms): 2,443 to 5,454 s each on 4 vCPUs (AMD EPYC, Intel Xeon).", "r²SCAN relaxation, 128 runs (165 atoms): 82 to 1,142 s each on 16 vCPUs (AMD EPYC, Intel Xeon).", "HSE06 single point, 4 runs (165 atoms): 401 to 666 s each on 16 vCPUs (AMD EPYC)."]}